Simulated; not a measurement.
{"step": "MoO2F* → MoOF* + O*", "face": "Mo(111)", "about": "Part of a network of reactions for the thermal atomic layer deposition of Mo on itself. The slab was cut from the crystal at rev-vdW-DF2's lattice (a = 3.149 Å), and is 9.7 Å thick, with its lowest 50% of atoms held. In rev-vdW-DF2 its surface energy is 8% above that of the lowest face that was tried, (110). In rev-vdW-DF2's tests of this slab with Cl, CO and an adatom, a finer k-mesh than the energies' moved an energy of adsorption by up to 0.03 eV (1.5%), a wider cell (where the site was the same) by 0.010 eV (0.6%), and more held layers by 0.06 eV (3.7%), where the percentages are of those energies' mean size.", "method": "Plane-wave PAW DFT in our DFT code. rev-vdW-DF2 made the structures and vibrations, from starts that learned potentials proposed, and r²SCAN+rVV10, optB88-vdW and RPBE are single points on those structures. optB88-vdW is close kin to rev-vdW-DF2, so their agreement shows little, and RPBE has no dispersion, so it binds large fragments too weakly. A star marks what is adsorbed. Each fragment is alone in its cell on a clean face, where a film that grows is crowded and rough. Energies are electronic, with no zero-point energy unless they say so. The slab is Mo84, with its lowest 42 atoms held, in a cell of 1.20 nm² by 25 Å, with a dipole correction. Its k-mesh is 2×2 shifted for structures and 3×3 shifted for energies, which are extrapolated from a Gaussian smearing of 0.2 eV. Each energy had a search for lower electronic states. rev-vdW-DF2's also tested for a magnet, and the other methods have spin only where it found one. Wavenumbers are with the slab held still, so by the reduced mass the stretch of a bond to one of its atoms is too low, by up to about half where that atom is much the lighter. Reactants and products are each at their lowest found, and apart, from runs that aren't among those timed here. Atoms count as bonded within 1.22 times the sum of their covalent radii plus 0.1 Å, and hollows of different stacking aren't told apart.", "search": "The learned potential PET-MAD began 18 scans and 40 guesses with the bonds half made, and refined the lowest, which it also tried at 24 other places. Another learned potential climbed from 32 copies of the lowest tops. DFT tried 2 of the lowest paths, and a lower one may exist. Moves between sites and conformers are taken to be faster than the step. One calculator jumped between all these structures, which is the likely cause of any warning on its trajectory's energy.", "known_errors": ["Against 15 barriers of small molecules on Ru, Rh, Ir and NiAl, derived from measurements (three are those of functionals that match molecular beams, one of them RPBE), the mean absolute error was 0.41 eV (46% of the mean size) in rev-vdW-DF2, 0.50 (55%) in r²SCAN+rVV10, 0.35 (39%) in optB88-vdW and 0.16 (18%) in RPBE. On average rev-vdW-DF2 put the 7 from the gas 0.56 eV (77%) too low, the 5 splittings on the surface 0.29 eV (31%) too low and the 3 recombinations 0.28 eV (22%) too high. In rev-vdW-DF2, 29 differences between them of over 0.2 eV (0.87 on average) were 58% off, and 86% had the right sign. So rev-vdW-DF2 missed our pass mark (0.2 eV and 25%, with differences under 50% off and 85% right in sign). RPBE met it. Trends between faces are barely tested. No measured case had a halogen, a precursor or a large ligand, or was on Mo or a silicide.", "In all 26 whole reactions that were checked against tabulated enthalpies (of metal halides, carbonyls and RuO₄), all four methods put the way from the gaseous precursor to the film too far uphill, by a mean 1.6 to 1.9 eV a molecule (47% to 57% of the mean size). Their spread doesn't show this error, and how it's shared among the steps is unknown.", "A random 162 steps were searched again on PET-MAD alone, about three times as hard and from another seed. In rev-vdW-DF2 its top was over 0.1 eV lower (about 14% of a typical barrier) in 24, and that much higher in 11. Only 10 of the lower ones were converged saddles that lead to the products, and those were at most 0.5 eV lower.", "As a test of the program alone, VASP made r²SCAN+rVV10 single points on the same structures for 1099 steps of smaller fragments without spin. Its barriers differed from our DFT code's by a mean 0.004 eV (0.6% of their mean size), and by at most 0.03."], "outcome": "The top is a saddle that was converged on DFT's forces, with a negative curvature along its mode. DFT relaxations from its two sides gave the structures before and after it. Those could stop at 0.05 eV/Å, so either may be a shelf and no true minimum.", "top_above_the_reactants_eV": {"rev-vdW-DF2": 1.0, "r²SCAN+rVV10": 1.16, "optB88-vdW": 0.95, "RPBE": 0.71, "range": "0.45 eV, 47% of their mean size (0.21 eV without RPBE)"}, "reaction_energy_eV": {"rev-vdW-DF2": 0.43, "r²SCAN+rVV10": 0.51, "optB88-vdW": 0.44, "RPBE": 0.53, "range": "0.10 eV, 21% of their mean size (0.08 eV without RPBE)", "signs": "agree"}, "rates": {"about": "By transition-state theory, at kT/h over the highest in free energy of the top and the two sides, with no tunnelling, diffusion or count of equivalent paths. Where two fragments meet, a constant is per site, and is to be multiplied by both coverages. The adsorbate's atoms vibrate harmonically on a rigid slab, with imaginary modes and those under 50 cm⁻¹ raised to that, which understates the entropy of what is loosely bound.", "°C": [200, 300, 400], "forward": {"rev-vdW-DF2_zero_point_change_to_the_top_eV": -0.02, "rev-vdW-DF2_prefactor_over_the_top_at_300_°C_per_s": "2.0e+13", "log10_rate_constant_per_s": {"rev-vdW-DF2": [2.9, 4.7, 6.0], "r²SCAN+rVV10": [1.2, 3.3, 4.8], "optB88-vdW": [3.4, 5.2, 6.4], "RPBE": [5.9, 7.2, 8.2], "range": [4.7, 3.9, 3.4], "range_without_RPBE": [2.2, 1.9, 1.6]}}, "backward": {"rev-vdW-DF2_zero_point_change_to_the_top_eV": 0.0, "rev-vdW-DF2_prefactor_over_the_top_at_300_°C_per_s": "7.8e+12", "log10_rate_constant_per_s": {"rev-vdW-DF2": [6.9, 8.0, 8.7], "r²SCAN+rVV10": [6.0, 7.2, 8.1], "optB88-vdW": [7.5, 8.4, 9.1], "RPBE": [10.9, 11.3, 11.6], "range": [4.9, 4.1, 3.5], "range_without_RPBE": [1.5, 1.2, 1.0]}}}, "in_rev-vdW-DF2": {"apart": {"MoO2F*": "Mo to 7 Mo; F to 1 Mo; O to 2 Mo (×2)", "MoOF*": "Mo to 7 Mo; F to 1 Mo; O to 2 Mo", "O*": "O to 4 Mo"}, "along_the_path": {"before": {"eV_against_the_top_on_the_structures_mesh": -0.5, "parting_Mo1–O4_Å": 2.02, "bonded": "Mo to 7 Mo; F to 1 Mo; O to 2 Mo; O to 1 Mo"}, "top": {"eV_against_the_top_on_the_structures_mesh": 0.0, "parting_Mo1–O4_Å": 3.43, "bonded": "Mo to 7 Mo; F to 1 Mo; O to 2 Mo; O to 1 Mo"}, "after": {"eV_against_the_top_on_the_structures_mesh": -0.72, "parting_Mo1–O4_Å": 4.11, "bonded": "Mo to 7 Mo; F to 1 Mo; O to 2 Mo (×2)"}}, "at_the_top": {"bonds_to_the_slab_Å": {"Mo1–Mo(s)": [2.52, 2.64, 2.83, 2.83, 3.0, 3.1, 3.15], "F2–Mo(s)": [2.15], "O3–Mo(s)": [2.05, 2.12], "O4–Mo(s)": [1.73]}, "own_bonds_Å": {"Mo1–F2": 2.04, "Mo1–O3": 1.95}, "bader_charge_e": -1.94, "bader_charges_e": {"Mo1": 0.68, "F2": -0.7, "O3": -1.07, "O4": -0.85}, "work_function_eV": {"clean": 4.27, "with_it": 4.75}, "d_band_centre_of_the_bonded_atoms_when_clean_eV": -0.17, "largest_move_of_a_slab_atom_Å": 0.37, "wavenumbers_cm-1": "67i 104 127 134 149 189 263 304 410 454 543 817", "structure_Å": "Mo1 0.00 0.00 0.99; F2 1.76 -0.10 2.03; O3 -1.88 -0.46 1.24; O4 -1.00 3.15 1.91; Mo(s) 0.07 -0.06 -1.53; Mo(s) 0.90 -2.51 -0.68; Mo(s) 1.76 1.89 -0.72; Mo(s) -2.52 0.43 -0.58; Mo(s) 2.63 -0.56 0.12; Mo(s) -1.64 -2.11 0.04; Mo(s) -0.75 2.45 0.35"}}, "run_times": ["a search for a fragment's poses with the learned potential PET-MAD (88 atoms): 873 s on 16 vCPUs (Intel Xeon).", "a search for a step's saddles with the learned potential PET-MAD (88 atoms): 938 s on 16 vCPUs (AMD EPYC).", "rev-vdW-DF2 search for a saddle and its ends in our DFT code, with the learned potential PET-MAD choosing the steps (88 atoms): 950 s on 16 vCPUs (Intel Xeon).", "rev-vdW-DF2 relaxation of a slab in our DFT code (84 atoms): 71 s on 16 vCPUs (Intel Xeon).", "rev-vdW-DF2 single point on a slab in our DFT code, with a search for lower electronic states, 3 runs (84 to 88 atoms): 55 to 929 s each on 16 vCPUs (AMD EPYC, Intel Xeon).", "r²SCAN+rVV10 single point on a slab in our DFT code, with a search for lower electronic states, 2 runs (84 to 88 atoms): 172 to 183 s each on 16 vCPUs (AMD EPYC).", "optB88-vdW single point on a slab in our DFT code, with a search for lower electronic states, 2 runs (84 to 88 atoms): 81 to 114 s each on 16 vCPUs (AMD EPYC, Intel Xeon).", "RPBE single point on a slab in our DFT code, with a search for lower electronic states, 2 runs (84 to 88 atoms): 130 to 168 s each on 16 vCPUs (Intel Xeon).", "searches for saddles and their ends with a learned potential, and not DFT (88 atoms): 28 s on one shared H100.", "rev-vdW-DF2 force constants of an adsorbate by finite differences in our DFT code (88 atoms): 912 s on 16 vCPUs (Intel Xeon)."]}